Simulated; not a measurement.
{"material": "amorphous SiO₂/largely crystalline HfO₂ with an oxide layer of 50% Al and 50% Ca", "family": "dipole layers between amorphous silica and largely crystalline hafnia", "design": {"dopant": "Ca", "codopant": "Al", "share": 50}, "added_cations_1e14_per_cm2": {"Al": 3.63, "Ca": 3.63}, "method": "Learned potentials made this structure. NEP89 quenched the two films, and PET-MAD relaxed them, and then, with every mass set to 25 u, melted the middle of the stack at 5000 K, held it at 3200 K for 4.5 ps, cooled it to 1400 K in 9 ps and then to 100 K, and relaxed it. r²SCAN at 500 eV (PAW, Γ point, dipole correction) then relaxed it for up to 12 steps, towards 0.12 eV/Å. Atoms tagged 0 stayed where the potentials put them, and those tagged 2 moved as one body. The undoped stacks' and crystalline oxides' values were calculated beforehand in the DFT code, with the same PAW files. A threshold shift is the vacuum step of a blank, which is the same stack with a layer of HfO₂, less this stack's.", "check_against_measurements": "This method missed its check: for six elements, differences between mean shifts were 0.32 V off, where 0.25 was allowed and predicting no change gives 0.44. That supports a large change's direction, and not its size. The other quantities are unchecked. Measured with Al alone, in other stacks: +40 mV for each 10¹⁴/cm² (Suarez-Segovia et al., IEEE Electron Device Letters), and +0.12 V for 0.56 nm of its oxide (Zheng et al., IEEE Transactions on Electron Devices, 2022). No measured shift was compared for Ca.", "limits": "There is no silicon channel, gate metal or fixed charge, and the layer was put at the interface by hand. The potentials have no explicit long-range electrostatics. PET-MAD's energies favour large dipoles more than r²SCAN's do, so it probably exaggerates differences between layers. The slab's free faces can set its gap. The melt's height is fixed by an assumed volume for each oxide, which the added thickness mostly repeats.", "note": "This is one small glass. Its step scatters from glass to glass by 0.6 to 1.2 V, depending on the layer, so only the mean of many is a prediction. A state's shares are as the DFT code divides it among the atoms, and another division would give other shares.", "zero_of_the_shifts": "The blank only adds HfO₂ to HfO₂, which should shift nothing, yet its vacuum step lies 0.26 ± 0.05 V from that of the stack with no layer, for an unknown cause. So the zero of these shifts is unsure by about that much, and those from the blank were mostly more negative than the measured ones.", "threshold_shift_of_all_cells_V": {"mean": -0.407, "standard_error": 0.08, "cells": 128, "mean_from_the_stack_with_no_layer": -0.143}, "r2SCAN": {"vacuum_step_hafnia_less_silica_eV": 0.166, "slab_gap_eV": 3.887, "highest_filled_state_shares": {"Si": 0.0, "O": 0.96, "Hf": 0.04, "Ca": 0.0, "Al": 0.0}, "lowest_empty_state_shares": {"Si": 0.14, "O": 0.69, "Hf": 0.1, "Ca": 0.04, "Al": 0.03}, "threshold_shift_V": -1.71, "largest_force_left_eV_per_angstrom": 0.114, "dopants": {"Al": {"effective_coordination_number": 3.9, "oxygen_bond_angstrom": 1.763, "share_of_its_oxygens_on_Si": 0.19, "share_of_its_oxygens_on_Hf": 0.81}, "Ca": {"effective_coordination_number": 4.91, "oxygen_bond_angstrom": 2.398, "share_of_its_oxygens_on_Si": 0.05, "share_of_its_oxygens_on_Hf": 1.0}}, "Si_O_Si_bridges": 45, "oxygens_on_one_Si": 6, "O_O_bonds": 0}, "structure_from_the_learned_potentials": {"cell_angstrom": [10.5, 10.5, 29.0], "elements": "Si O Si Si Si O O O O Si O O Si O O O O O Si O O Si O O Si Si O Si O Si O O O O Si O O Si O Si O O O Si Si O Si Si Si O Si O O O Si O O O O O O O O Si O O O O O Si O O Hf O Hf O O O O O O Hf O O O Hf Hf O Hf O O Hf Hf Hf O O Hf O Hf O O Hf Hf Hf O Hf O O O Hf O O Hf Hf Hf O O O O O O Hf O O Hf O O O O O O O O O O Hf O O Hf Hf O O O O O Ca O O O Ca O Ca O Al Al O Al O Al Ca O O", "tags": "000010011100010000011100110110011101101110000110110000111001101111001000221212122212212122222111211121122122221122122121122111222221111112111111111111111111111111", "positions_angstrom": [[8.664, 9.329, 6.475], [10.185, 8.838, 6.414], [7.684, 6.596, 6.328], [7.259, 2.282, 8.754], [8.901, 8.55, 11.383], [2.057, 10.131, 6.396], [5.978, 1.662, 7.96], [2.52, 5.833, 11.686], [6.309, 9.189, 12.788], [2.798, 2.378, 9.288], [9.453, 3.037, 5.481], [3.985, 9.291, 7.871], [4.941, 5.082, 6.501], [10.301, 0.098, 9.586], [10.035, 4.465, 7.73], [1.264, 8.725, 8.459], [8.048, 9.364, 7.995], [1.68, 3.224, 8.527], [7.469, 8.053, 8.794], [3.688, 10.0, 12.766], [3.668, 7.369, 9.947], [2.07, 9.948, 12.578], [6.226, 5.941, 5.985], [8.746, 0.332, 5.864], [5.24, 4.335, 9.408], [3.977, 6.384, 11.227], [8.416, 2.32, 7.638], [9.283, 0.887, 10.549], [4.176, 3.142, 9.497], [5.539, 1.998, 6.414], [4.389, 0.881, 6.144], [10.467, 5.913, 12.597], [10.269, 8.233, 10.612], [7.904, 1.405, 9.944], [3.386, 0.126, 7.185], [2.212, 1.974, 10.709], [0.535, 4.952, 10.191], [2.026, 5.938, 6.348], [8.707, 10.229, 11.665], [5.109, 10.023, 11.954], [6.746, 3.702, 9.355], [6.88, 1.986, 5.491], [7.811, 8.13, 5.726], [4.512, 8.522, 9.172], [0.859, 4.606, 8.644], [10.07, 2.03, 11.344], [1.125, 2.174, 11.865], [1.22, 8.806, 6.838], [1.069, 5.129, 11.726], [5.02, 5.231, 10.72], [9.922, 4.499, 6.101], [8.8, 5.603, 5.706], [1.813, 5.718, 7.949], [5.887, 7.891, 8.653], [9.424, 6.611, 13.623], [1.25, 3.671, 12.432], [5.902, 0.964, 12.071], [4.932, 5.23, 8.104], [3.539, 5.602, 5.883], [1.871, 9.605, 10.976], [1.45, 0.948, 12.839], [0.9, 5.006, 5.585], [4.881, 9.58, 10.399], [0.757, 9.286, 9.868], [7.75, 8.068, 10.381], [8.024, 5.767, 13.816], [4.967, 3.49, 6.19], [1.839, 7.519, 6.095], [1.339, 8.951, 13.598], [8.409, 1.913, 6.067], [7.998, 6.759, 7.942], [3.024, 1.074, 8.429], [6.238, 5.242, 21.993], [7.35, 3.493, 21.703], [8.993, 7.179, 19.29], [10.072, 10.49, 21.505], [6.119, 5.328, 19.935], [7.681, 1.744, 23.517], [4.766, 6.962, 12.508], [4.872, 1.74, 23.469], [10.07, 3.486, 21.501], [3.574, 10.49, 23.092], [2.34, 5.449, 16.352], [2.102, 10.489, 21.7], [7.352, 10.495, 21.703], [4.315, 4.718, 16.684], [0.987, 1.74, 21.982], [5.86, 8.506, 19.86], [0.988, 8.74, 21.985], [2.43, 8.741, 23.515], [2.429, 1.742, 23.508], [8.826, 3.49, 23.09], [0.988, 5.239, 21.983], [10.259, 3.324, 19.367], [8.778, 9.065, 19.292], [5.403, 0.702, 15.431], [6.239, 8.744, 21.991], [8.125, 2.814, 16.441], [4.811, 6.646, 19.431], [0.837, 5.084, 19.939], [4.822, 10.493, 21.509], [1.717, 5.912, 18.308], [0.429, 9.05, 15.456], [8.826, 10.492, 23.092], [7.683, 5.241, 23.519], [9.985, 0.202, 19.361], [10.124, 1.741, 23.461], [4.873, 5.241, 23.468], [2.101, 6.99, 21.701], [6.236, 1.743, 21.992], [5.863, 1.75, 19.759], [8.613, 4.28, 18.683], [3.575, 6.989, 23.093], [3.572, 3.49, 23.092], [5.576, 10.309, 19.024], [10.069, 6.989, 21.501], [4.872, 8.74, 23.465], [3.565, 4.937, 18.742], [2.429, 5.24, 23.514], [3.124, 2.978, 16.204], [0.987, 1.752, 19.912], [8.828, 6.99, 23.093], [7.682, 8.746, 23.518], [0.753, 4.059, 17.709], [7.29, 2.694, 18.387], [0.146, 3.282, 15.288], [4.821, 6.99, 21.508], [10.124, 5.238, 23.458], [4.821, 3.49, 21.509], [2.101, 3.492, 21.696], [10.124, 8.735, 23.461], [0.904, 0.501, 15.326], [1.009, 9.307, 19.661], [7.896, 0.956, 14.311], [1.814, 9.034, 16.853], [6.962, 10.175, 15.994], [9.099, 9.859, 15.968], [7.35, 6.994, 21.708], [9.738, 1.531, 15.8], [6.192, 6.658, 13.883], [2.926, 7.495, 18.926], [5.411, 5.166, 14.934], [10.471, 6.883, 18.073], [5.913, 9.093, 17.367], [10.244, 1.34, 17.686], [3.765, 2.862, 19.639], [8.834, 7.951, 12.846], [7.847, 6.805, 17.729], [10.061, 7.052, 15.024], [6.338, 2.716, 15.065], [6.66, 7.971, 15.28], [3.168, 0.636, 16.088], [5.621, 3.392, 17.369], [7.285, 0.21, 12.866], [1.566, 3.791, 16.151], [5.138, 6.48, 17.385], [2.351, 9.133, 18.54], [3.656, 10.42, 18.473], [6.465, 7.49, 16.976], [9.205, 5.078, 16.594], [8.742, 1.849, 19.691], [7.061, 0.704, 17.748]]}, "structure_after_r2SCAN": {"cell_angstrom": [10.5, 10.5, 29.0], "elements": "Si O Si Si Si O O O O Si O O Si O O O O O Si O O Si O O Si Si O Si O Si O O O O Si O O Si O Si O O O Si Si O Si Si Si O Si O O O Si O O O O O O O O Si O O O O O Si O O Hf O Hf O O O O O O Hf O O O Hf Hf O Hf O O Hf Hf Hf O O Hf O Hf O O Hf Hf Hf O Hf O O O Hf O O Hf Hf Hf O O O O O O Hf O O Hf O O O O O O O O O O Hf O O Hf Hf O O O O O Ca O O O Ca O Ca O Al Al O Al O Al Ca O O", "tags": "000010011100010000011100110110011101101110000110110000111001101111001000221212122212212122222111211121122122221122122121122111222221111112111111111111111111111111", "positions_angstrom": [[8.664, 9.329, 6.475], [10.185, 8.838, 6.414], [7.684, 6.596, 6.328], [7.259, 2.282, 8.754], [8.885, 8.564, 11.379], [2.057, 10.131, 6.396], [5.978, 1.662, 7.96], [2.469, 5.834, 11.621], [6.332, 9.256, 12.703], [2.796, 2.377, 9.291], [9.453, 3.037, 5.481], [3.985, 9.291, 7.871], [4.941, 5.082, 6.501], [10.294, 0.133, 9.539], [10.035, 4.465, 7.73], [1.264, 8.725, 8.459], [8.048, 9.364, 7.995], [1.68, 3.224, 8.527], [7.469, 8.053, 8.794], [3.682, 9.856, 12.736], [3.64, 7.364, 9.897], [2.073, 9.903, 12.546], [6.226, 5.941, 5.985], [8.746, 0.332, 5.864], [5.234, 4.334, 9.408], [3.923, 6.389, 11.184], [8.416, 2.32, 7.638], [9.317, 0.903, 10.561], [4.179, 3.136, 9.476], [5.539, 1.998, 6.414], [4.389, 0.881, 6.144], [10.398, 5.855, 12.533], [10.248, 8.268, 10.583], [7.948, 1.475, 9.97], [3.386, 0.126, 7.185], [2.221, 1.981, 10.709], [0.502, 4.905, 10.182], [2.026, 5.938, 6.348], [8.7, 10.241, 11.634], [5.08, 10.021, 11.922], [6.74, 3.709, 9.336], [6.88, 1.986, 5.491], [7.811, 8.13, 5.726], [4.512, 8.522, 9.172], [0.859, 4.606, 8.644], [10.132, 1.968, 11.426], [1.193, 2.156, 11.923], [1.22, 8.806, 6.838], [1.04, 5.098, 11.714], [4.992, 5.234, 10.713], [9.922, 4.499, 6.101], [8.8, 5.603, 5.706], [1.813, 5.718, 7.949], [5.887, 7.891, 8.653], [9.306, 6.515, 13.533], [1.304, 3.668, 12.45], [5.79, 1.008, 11.978], [4.932, 5.23, 8.104], [3.539, 5.602, 5.883], [1.861, 9.663, 10.927], [1.631, 0.957, 12.884], [0.9, 5.006, 5.585], [4.864, 9.587, 10.362], [0.738, 9.315, 9.849], [7.746, 8.063, 10.37], [7.911, 5.658, 13.598], [4.967, 3.49, 6.19], [1.839, 7.519, 6.095], [1.25, 8.9, 13.475], [8.409, 1.913, 6.067], [7.998, 6.759, 7.942], [3.024, 1.074, 8.429], [5.946, 5.004, 21.786], [7.058, 3.254, 21.495], [8.675, 6.931, 19.154], [9.779, 10.252, 21.298], [5.802, 5.074, 19.712], [7.389, 1.505, 23.309], [4.684, 6.989, 12.459], [4.58, 1.501, 23.261], [9.778, 3.247, 21.293], [3.282, 10.251, 22.884], [2.061, 5.27, 16.153], [1.81, 10.25, 21.492], [7.06, 10.256, 21.496], [4.01, 4.513, 16.536], [0.695, 1.501, 21.774], [5.567, 8.276, 19.637], [0.696, 8.501, 21.777], [2.138, 8.502, 23.307], [2.137, 1.504, 23.3], [8.534, 3.251, 22.882], [0.696, 5.0, 21.775], [9.991, 3.106, 19.167], [8.486, 8.827, 19.125], [5.162, 0.505, 15.163], [5.947, 8.505, 21.784], [7.868, 2.764, 16.376], [4.505, 6.43, 19.245], [0.597, 4.84, 19.736], [4.53, 10.254, 21.301], [1.416, 5.716, 18.118], [0.162, 8.966, 15.271], [8.534, 10.254, 22.884], [7.391, 5.002, 23.311], [9.697, -0.026, 19.161], [9.832, 1.502, 23.254], [4.581, 5.003, 23.26], [1.808, 6.751, 21.493], [5.944, 1.504, 21.784], [5.591, 1.533, 19.585], [8.345, 4.148, 18.613], [3.283, 6.75, 22.885], [3.28, 3.251, 22.884], [5.315, 10.109, 18.83], [9.777, 6.75, 21.294], [4.58, 8.501, 23.257], [3.265, 4.735, 18.541], [2.137, 5.001, 23.306], [2.818, 2.792, 16.009], [0.697, 1.523, 19.706], [8.536, 6.752, 22.885], [7.39, 8.508, 23.311], [0.443, 3.873, 17.485], [7.004, 2.571, 18.287], [-0.147, 3.163, 15.053], [4.529, 6.752, 21.3], [9.832, 4.999, 23.25], [4.529, 3.252, 21.302], [1.809, 3.253, 21.489], [9.832, 8.497, 23.253], [0.566, 0.404, 15.116], [0.729, 9.1, 19.447], [7.756, 1.055, 14.191], [1.527, 8.952, 16.668], [6.675, 9.97, 15.803], [8.779, 9.696, 15.697], [7.058, 6.755, 21.501], [9.422, 1.448, 15.62], [6.028, 6.357, 13.789], [2.642, 7.308, 18.688], [5.219, 4.879, 14.785], [10.168, 6.67, 17.95], [5.653, 8.899, 17.162], [9.946, 1.116, 17.494], [3.498, 2.641, 19.418], [8.843, 7.936, 12.82], [7.551, 6.588, 17.567], [9.894, 6.91, 14.958], [6.067, 2.556, 14.999], [6.417, 7.702, 15.118], [2.896, 0.485, 15.878], [5.278, 3.169, 17.239], [7.209, 0.301, 12.756], [1.274, 3.634, 15.932], [4.845, 6.285, 17.185], [2.086, 8.96, 18.349], [3.403, 10.233, 18.283], [6.185, 7.285, 16.824], [8.935, 4.925, 16.481], [8.45, 1.642, 19.471], [6.737, 0.569, 17.503]]}, "run_times": ["melt and quench of 2 cells with the learned potential PET-MAD, 64 runs (162 atoms): 1,917 to 4,628 s each on 4 vCPUs (AMD EPYC, Intel Xeon).", "r²SCAN relaxation, 128 runs (162 atoms): 103 to 1,247 s each on 16 vCPUs (AMD EPYC, Intel Xeon).", "HSE06 single point, 4 runs (162 atoms): 404 to 486 s each on 16 vCPUs (AMD EPYC)."]}